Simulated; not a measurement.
{"material": "amorphous Hf₀.₈Al₀.₂O₁.₉ on monolayer MoSe₂", "family": "amorphous insulators on monolayer channels", "design": {"channel": "MoSe2", "host": "Hf", "guest": "Al", "share": 0.2, "nitrogen": 0}, "what": "one periodic stack of amorphous Hf₀.₈Al₀.₂O₁.₉ and monolayer MoSe₂, with two interfaces", "formula": "Al8Hf32Mo12H8O80Se24", "method": "A stack is periodic, with one perfect trigonal prismatic sheet of 12 formula units between the two faces of a film of the insulator. The film was melted and quenched alone by the learned potential PET-MAD, with every mass set to 25 u, and four hydrogens on each face, which extra anions balance (two H₂O in an oxide). Restraints kept it within 21 Å, the anions apart, and each hydrogen on an anion near its face. That potential, with D3's dispersion, laid the sheet on the film and set the stack's height. Then r²SCAN+rVV10 relaxed its atoms for up to about eight steps at Γ, and r²SCAN at one other k-point lined up the sheet and the film's middle by the potentials at their atoms. The insulator's edges are medians over 6 cells of the glass alone, which PET-MAD quenched and r²SCAN relaxed. They are from PBE0 with 1/ε∞ of exact exchange, in one snapshot of PET-MAD's zero-point and 300 K vibrations. The sheet is cut from the 2H crystal, as r²SCAN+rVV10 relaxes that. Its edges are the free sheet's in HSE06, each moved as spin–orbit coupling moves r²SCAN's. The code is our DFT code, but for the crystal, the spin–orbit shifts and the glass's ε∞, which are VASP's.", "check_against_measurements": {"summary": "This method failed its check, against 20 barriers for holes by photoemission on MoS₂ and WS₂ of one or more layers. A change of insulator was 1.31 eV off (root mean square), where 0.5 was allowed and predicting no change gives 1.28. The values were 1.0 eV off, and the worst, one each of TiO₂ and ZnO, 2.5 eV. Three changes of channel on silica were 0.95 eV off, against 0.57. Six conduction edges by internal photoemission were from 0.4 eV too low to 1.4 eV too high. These figures are from before hydrogen was tethered to the anions in the melt. The channel's gap, which the barrier for electrons subtracts, is unchecked, as are the density, the permittivity and the bonds.", "properties": {}}, "caveats": ["The barriers rest on the dipoles of the film's faces, which the potential and the assumed amount of hydrogen set, and the standard errors leave that out. The potential feels no long-range field, and nothing keeps a film unpolarised. So a stack's barriers are for the film's middle, between faces whose own can differ by 2 eV. An insulator that is grown on a sheet may meet it quite differently, and its screening of the sheet's gap isn't included.", "A stack has a gap if r²SCAN gives it over 0.3 eV at its one k-point. The others are averaged in, and the mean is unsound if they are the majority.", "By our own rule, a cell is partly crystallised if its cations' strongest Bragg peak is over half a perfect crystal's. Glassy ones have 0.15 to 0.4 of it, and some lie between.", "The hybrid's gaps of these glasses can miss those of real films by about 2 eV either way. Silica's is 9.9 eV against a measured 8.9 (Afanas'ev and Stesmans, 2000).", "The quick quench leaves defects in some films, such as molecules of water, or silicon with under four anions."], "this_stack": {"electron_barrier_ev": 1.308, "hole_barrier_ev": 3.283, "r2scan_gap_at_one_k_point_ev": 2.005}, "mean_of_all_stacks": {"electron_barrier_ev": 1.876, "hole_barrier_ev": 2.715, "percent_with_a_gap": 100.0}, "partly_crystallised": false, "strongest_bragg_peak_of_the_cations": 0.259, "closest_pair_across_without_hydrogen": {"atoms": "Se–O", "angstrom": 3.09}, "hydrogens_on_no_anion": 0, "oxygens_with_two_or_more_hydrogens": 0, "quench_ps": 14.4, "structure_from_learned_potential": {"lattice_angstrom": [[11.46, 0.0, 0.0], [-5.73, 9.924, 0.0], [0.0, 0.0, 24.282]], "sites_fractional": [["Mo", 0.1693, 0.6446, 0.0666], ["Se", 0.8359, 0.3105, 0.9981], ["Se", 0.8362, 0.3125, 0.1346], ["Mo", 0.3359, 0.9788, 0.0671], ["Se", 0.0034, 0.6465, 0.9982], ["Se", 0.0021, 0.6436, 0.1342], ["Mo", 0.1699, 0.146, 0.0673], ["Se", 0.8357, 0.8125, 0.999], ["Se", 0.8348, 0.8106, 0.1351], ["Mo", 0.336, 0.4789, 0.0668], ["Se", 0.0024, 0.1449, 0.9993], ["Se", 0.0022, 0.1464, 0.135], ["Mo", 0.5023, 0.8118, 0.0672], ["Se", 0.1698, 0.4788, 0.9984], ["Se", 0.1697, 0.4791, 0.135], ["Mo", 0.5011, 0.3103, 0.0662], ["Se", 0.169, 0.979, 0.9992], ["Se", 0.1691, 0.9786, 0.1353], ["Mo", 0.6685, 0.6451, 0.0667], ["Se", 0.3349, 0.3117, 0.9985], ["Se", 0.337, 0.3129, 0.1349], ["Mo", 0.8354, 0.9785, 0.0676], ["Se", 0.5026, 0.6456, 0.9987], ["Se", 0.5025, 0.645, 0.1351], ["Mo", 0.6692, 0.1454, 0.0673], ["Se", 0.3357, 0.8122, 0.999], ["Se", 0.3347, 0.8113, 0.1347], ["Mo", 0.8367, 0.4777, 0.0657], ["Se", 0.5024, 0.144, 0.9984], ["Se", 0.5021, 0.1456, 0.1352], ["Mo", 0.0025, 0.812, 0.0671], ["Se", 0.6686, 0.4785, 0.9982], ["Se", 0.6693, 0.4762, 0.1326], ["Mo", 0.0032, 0.3129, 0.0668], ["Se", 0.67, 0.9791, 0.9996], ["Se", 0.6679, 0.9786, 0.1356], ["O", 0.6895, 0.9289, 0.3722], ["Hf", 0.8648, 0.2831, 0.5084], ["Hf", 0.4861, 0.1973, 0.6496], ["O", 0.9225, 0.4306, 0.363], ["O", 0.0156, 0.7501, 0.4546], ["Al", 0.1731, 0.9591, 0.6943], ["Al", 0.9082, 0.7249, 0.7272], ["Hf", 0.7397, 0.1638, 0.7404], ["O", 0.6107, 0.6336, 0.3552], ["Hf", 0.2351, 0.7419, 0.7432], ["O", 0.7318, 0.4989, 0.4511], ["O", 0.3796, 0.3515, 0.364], ["Hf", 0.5432, 0.2194, 0.5006], ["O", 0.0233, 0.6614, 0.7425], ["O", 0.0323, 0.3707, 0.4517], ["O", 0.8925, 0.2822, 0.6756], ["Hf", 0.249, 0.3502, 0.3101], ["O", 0.921, 0.5311, 0.6195], ["O", 0.2879, 0.173, 0.6225], ["O", 0.7751, 0.7843, 0.7002], ["O", 0.9451, 0.0397, 0.6437], ["O", 0.3925, 0.7843, 0.6811], ["Hf", 0.9663, 0.5731, 0.2923], ["O", 0.434, 0.3289, 0.6982], ["O", 0.7426, 0.9958, 0.7138], ["Hf", 0.7702, 0.7217, 0.3029], ["O", 0.8191, 0.0931, 0.4751], ["O", 0.0482, 0.9677, 0.5556], ["Hf", 0.602, 0.4656, 0.3886], ["O", 0.6856, 0.1029, 0.2657], ["O", 0.2138, 0.6604, 0.6085], ["Hf", 0.9767, 0.2248, 0.6223], ["O", 0.1628, 0.4524, 0.3419], ["Hf", 0.9355, 0.48, 0.7024], ["O", 0.6133, 0.0345, 0.8063], ["Hf", 0.06, 0.6527, 0.5585], ["O", 0.2918, 0.9584, 0.6452], ["O", 0.2957, 0.8607, 0.4271], ["O", 0.4845, 0.2648, 0.4266], ["O", 0.2929, 0.0716, 0.3665], ["O", 0.6401, 0.3821, 0.6361], ["Hf", 0.578, 0.9235, 0.3004], ["O", 0.5096, 0.0339, 0.4793], ["O", 0.0052, 0.8414, 0.6701], ["O", 0.0507, 0.3616, 0.5587], ["Hf", 0.9208, 0.9928, 0.7244], ["O", 0.8081, 0.8411, 0.4297], ["O", 0.1015, 0.215, 0.3806], ["Hf", 0.245, 0.0337, 0.5636], ["O", 0.3356, 0.7638, 0.8077], ["O", 0.8604, 0.1816, 0.3624], ["O", 0.3489, 0.5119, 0.5631], ["O", 0.723, 0.2513, 0.4469], ["O", 0.5711, 0.7769, 0.7758], ["Al", 0.3396, 0.84, 0.6159], ["O", 0.1824, 0.3391, 0.6574], ["O", 0.5393, 0.5549, 0.454], ["O", 0.0698, 0.7022, 0.358], ["O", 0.2862, 0.3531, 0.4777], ["O", 0.4405, 0.7454, 0.3563], ["O", 0.5446, 0.3967, 0.5364], ["O", 0.9063, 0.7083, 0.5532], ["O", 0.7897, 0.8582, 0.5364], ["Hf", 0.5867, 0.8021, 0.6977], ["Hf", 0.3682, 0.8121, 0.4904], ["Hf", 0.555, 0.7226, 0.415], ["O", 0.933, 0.1481, 0.7711], ["O", 0.6615, 0.5833, 0.2482], ["O", 0.0734, 0.0016, 0.4311], ["O", 0.2285, 0.9079, 0.7496], ["Hf", 0.2604, 0.2027, 0.424], ["Hf", 0.6767, 0.9451, 0.5498], ["O", 0.5407, 0.852, 0.8917], ["Hf", 0.6595, 0.0549, 0.4271], ["O", 0.6031, 0.3092, 0.3346], ["O", 0.8286, 0.354, 0.7626], ["O", 0.8051, 0.5832, 0.3523], ["Hf", 0.9354, 0.8566, 0.4888], ["O", 0.8331, 0.399, 0.2597], ["O", 0.716, 0.3031, 0.5477], ["Hf", 0.8476, 0.8246, 0.6122], ["O", 0.417, 0.818, 0.257], ["Al", 0.258, 0.2452, 0.6798], ["O", 0.5793, 0.8667, 0.473], ["Al", 0.509, 0.8464, 0.8224], ["Al", 0.4714, 0.163, 0.3669], ["Al", 0.4452, 0.4639, 0.5133], ["O", 0.7764, 0.5564, 0.7188], ["Hf", 0.2854, 0.5459, 0.6449], ["Hf", 0.6086, 0.5157, 0.6793], ["Hf", 0.2994, 0.6431, 0.2953], ["O", 0.8085, 0.1375, 0.5747], ["O", 0.4638, 0.1241, 0.5744], ["O", 0.2352, 0.8513, 0.5496], ["Hf", 0.1555, 0.8779, 0.3955], ["O", 0.9343, 0.7208, 0.2581], ["O", 0.133, 0.6149, 0.2582], ["O", 0.6691, 0.8196, 0.2663], ["O", 0.4708, 0.8674, 0.569], ["O", 0.5828, 0.1358, 0.6968], ["O", 0.9183, 0.9153, 0.3232], ["O", 0.5529, 0.066, 0.3584], ["O", 0.1464, 0.541, 0.7044], ["O", 0.3092, 0.125, 0.4929], ["O", 0.9198, 0.5021, 0.5077], ["O", 0.6763, 0.8541, 0.6197], ["O", 0.1765, 0.6349, 0.5011], ["O", 0.6987, 0.6195, 0.6108], ["Al", 0.0171, 0.3347, 0.38], ["Hf", 0.7482, 0.2583, 0.3148], ["Hf", 0.907, 0.0164, 0.3832], ["O", 0.3699, 0.6411, 0.46], ["O", 0.9503, 0.8587, 0.778], ["Hf", 0.205, 0.4756, 0.4983], ["O", 0.4709, 0.5928, 0.6766], ["O", 0.1637, 0.2008, 0.2591], ["O", 0.348, 0.5154, 0.2661], ["O", 0.1453, 0.0963, 0.717], ["Hf", 0.912, 0.5589, 0.4215], ["Hf", 0.7498, 0.4922, 0.5642], ["H", 0.0105, 0.8059, 0.2477], ["H", 0.6878, 0.5333, 0.2246], ["H", 0.6114, 0.7556, 0.2388], ["H", 0.1122, 0.1695, 0.2258], ["H", 0.4651, 0.7991, 0.9152], ["H", 0.6111, 0.0791, 0.8397], ["H", 0.037, 0.8876, 0.7951], ["H", 0.0122, 0.2207, 0.7875]]}, "structure_after_r2scan": {"lattice_angstrom": [[11.46, 0.0, 0.0], [-5.73, 9.924, 0.0], [0.0, 0.0, 24.282]], "sites_fractional": [["Mo", 0.1546, 0.5906, 0.0705], ["Se", 0.8224, 0.2574, 0.002], ["Se", 0.822, 0.2583, 0.1392], ["Mo", 0.3221, 0.9245, 0.0709], ["Se", 0.9887, 0.5916, 0.0019], ["Se", 0.9879, 0.5906, 0.1387], ["Mo", 0.1557, 0.0918, 0.0713], ["Se", 0.8221, 0.7587, 0.0021], ["Se", 0.8214, 0.7583, 0.1386], ["Mo", 0.3224, 0.4251, 0.0709], ["Se", 0.9892, 0.0915, 0.0027], ["Se", 0.9882, 0.0914, 0.1394], ["Mo", 0.489, 0.7585, 0.0704], ["Se", 0.1554, 0.4243, 0.0024], ["Se", 0.1554, 0.425, 0.1396], ["Mo", 0.488, 0.2568, 0.0703], ["Se", 0.1555, 0.9253, 0.0027], ["Se", 0.1552, 0.9242, 0.1396], ["Mo", 0.6552, 0.5916, 0.0702], ["Se", 0.3215, 0.2579, 0.0024], ["Se", 0.3235, 0.2589, 0.1392], ["Mo", 0.8219, 0.925, 0.0709], ["Se", 0.4884, 0.5916, 0.0019], ["Se", 0.4897, 0.5925, 0.139], ["Mo", 0.6556, 0.0917, 0.0706], ["Se", 0.3212, 0.7576, 0.0025], ["Se", 0.3212, 0.7567, 0.1387], ["Mo", 0.8224, 0.4242, 0.0702], ["Se", 0.4885, 0.0904, 0.002], ["Se", 0.4888, 0.091, 0.1394], ["Mo", 0.9884, 0.758, 0.0706], ["Se", 0.655, 0.4241, 0.0019], ["Se", 0.6554, 0.4235, 0.1378], ["Mo", 0.9887, 0.2583, 0.0709], ["Se", 0.6569, 0.9256, 0.0024], ["Se", 0.6548, 0.9254, 0.139], ["O", 0.6972, 0.9442, 0.3714], ["Hf", 0.8689, 0.2978, 0.507], ["Hf", 0.5019, 0.2277, 0.6527], ["O", 0.9314, 0.4447, 0.3622], ["O", 0.0266, 0.7657, 0.4547], ["Al", 0.1751, 0.9892, 0.6868], ["Al", 0.9103, 0.7454, 0.7269], ["Hf", 0.7541, 0.1899, 0.7411], ["O", 0.618, 0.6447, 0.3555], ["Hf", 0.2438, 0.787, 0.731], ["O", 0.7418, 0.5175, 0.4537], ["O", 0.3863, 0.364, 0.3649], ["Hf", 0.5421, 0.2297, 0.5027], ["O", 0.0347, 0.6939, 0.7369], ["O", 0.0373, 0.3811, 0.4514], ["O", 0.8982, 0.3044, 0.6733], ["Hf", 0.2572, 0.3639, 0.3106], ["O", 0.9307, 0.5528, 0.6153], ["O", 0.274, 0.138, 0.6411], ["O", 0.7621, 0.7878, 0.6975], ["O", 0.9438, 0.0571, 0.6421], ["O", 0.3998, 0.8015, 0.6736], ["Hf", 0.9712, 0.5866, 0.291], ["O", 0.4379, 0.3527, 0.6928], ["O", 0.7466, 0.017, 0.7112], ["Hf", 0.7747, 0.7322, 0.3018], ["O", 0.8238, 0.107, 0.4744], ["O", 0.0557, 0.9825, 0.5556], ["Hf", 0.6109, 0.4789, 0.39], ["O", 0.6942, 0.1147, 0.2667], ["O", 0.2251, 0.6625, 0.5946], ["Hf", 0.979, 0.2418, 0.621], ["O", 0.1729, 0.4669, 0.3438], ["Hf", 0.9452, 0.5057, 0.6988], ["O", 0.6226, 0.0632, 0.8055], ["Hf", 0.0663, 0.669, 0.5521], ["O", 0.238, 0.9002, 0.6385], ["O", 0.3125, 0.8797, 0.4205], ["O", 0.4898, 0.2758, 0.4278], ["O", 0.2983, 0.0868, 0.3669], ["O", 0.6509, 0.407, 0.635], ["Hf", 0.5834, 0.9361, 0.3004], ["O", 0.5187, 0.0494, 0.481], ["O", 0.9984, 0.8731, 0.6734], ["O", 0.0549, 0.3774, 0.5579], ["Hf", 0.9225, 0.0112, 0.7242], ["O", 0.8127, 0.8514, 0.4284], ["O", 0.1066, 0.2273, 0.3799], ["Hf", 0.2479, 0.0345, 0.5646], ["O", 0.3391, 0.7998, 0.7959], ["O", 0.8676, 0.1956, 0.3622], ["O", 0.3546, 0.5202, 0.5627], ["O", 0.7297, 0.2668, 0.4455], ["O", 0.5733, 0.8044, 0.7746], ["Al", 0.3401, 0.8391, 0.6093], ["O", 0.1881, 0.3507, 0.6542], ["O", 0.5464, 0.5664, 0.4541], ["O", 0.0775, 0.716, 0.3576], ["O", 0.2897, 0.3673, 0.4763], ["O", 0.4479, 0.7571, 0.3578], ["O", 0.5442, 0.4066, 0.5365], ["O", 0.9114, 0.7249, 0.5502], ["O", 0.7991, 0.8817, 0.5343], ["Hf", 0.5907, 0.8222, 0.6963], ["Hf", 0.3731, 0.8234, 0.4855], ["Hf", 0.5642, 0.7348, 0.415], ["O", 0.9315, 0.1664, 0.7717], ["O", 0.6735, 0.5836, 0.2518], ["O", 0.079, 0.0152, 0.4308], ["O", 0.251, 0.9595, 0.7415], ["Hf", 0.2645, 0.2153, 0.4244], ["Hf", 0.6812, 0.9636, 0.5467], ["O", 0.5198, 0.881, 0.8888], ["Hf", 0.6656, 0.0708, 0.4257], ["O", 0.6108, 0.3241, 0.3359], ["O", 0.8448, 0.3811, 0.7608], ["O", 0.8141, 0.5977, 0.3542], ["Hf", 0.9417, 0.8716, 0.4876], ["O", 0.8381, 0.4109, 0.2594], ["O", 0.7177, 0.3178, 0.5469], ["Hf", 0.8484, 0.8448, 0.6104], ["O", 0.4185, 0.8331, 0.2596], ["Al", 0.2579, 0.2588, 0.6839], ["O", 0.5861, 0.8821, 0.47], ["Al", 0.5067, 0.8757, 0.8184], ["Al", 0.4771, 0.1777, 0.3668], ["Al", 0.448, 0.4766, 0.5123], ["O", 0.7867, 0.5764, 0.7152], ["Hf", 0.2914, 0.5586, 0.642], ["Hf", 0.6204, 0.5466, 0.6758], ["Hf", 0.3052, 0.6555, 0.297], ["O", 0.8113, 0.1552, 0.5734], ["O", 0.46, 0.1368, 0.5798], ["O", 0.2428, 0.8655, 0.5378], ["Hf", 0.1639, 0.8911, 0.3949], ["O", 0.9453, 0.7396, 0.2592], ["O", 0.1374, 0.6223, 0.2596], ["O", 0.6686, 0.8241, 0.2666], ["O", 0.4747, 0.88, 0.5639], ["O", 0.594, 0.1623, 0.6979], ["O", 0.9212, 0.9292, 0.3213], ["O", 0.5576, 0.08, 0.358], ["O", 0.1517, 0.5669, 0.6959], ["O", 0.3124, 0.1385, 0.4958], ["O", 0.9241, 0.5138, 0.5063], ["O", 0.6792, 0.8733, 0.617], ["O", 0.1741, 0.6464, 0.4901], ["O", 0.7015, 0.6381, 0.6054], ["Al", 0.0245, 0.3477, 0.3799], ["Hf", 0.7553, 0.2721, 0.3144], ["Hf", 0.912, 0.0292, 0.3818], ["O", 0.3803, 0.6522, 0.4621], ["O", 0.9338, 0.8687, 0.7793], ["Hf", 0.2091, 0.4906, 0.4984], ["O", 0.4758, 0.612, 0.6753], ["O", 0.1715, 0.2144, 0.2603], ["O", 0.3579, 0.5312, 0.268], ["O", 0.1332, 0.1206, 0.7224], ["Hf", 0.922, 0.5746, 0.4206], ["Hf", 0.7553, 0.5098, 0.5597], ["H", 0.0193, 0.8245, 0.2467], ["H", 0.6795, 0.5276, 0.2238], ["H", 0.6076, 0.7589, 0.2401], ["H", 0.0969, 0.1419, 0.2412], ["H", 0.4405, 0.8203, 0.9091], ["H", 0.6219, 0.105, 0.84], ["H", 0.0133, 0.9004, 0.8019], ["H", 0.0116, 0.2367, 0.7887]]}, "definitions": "The barrier for holes is the channel's valence edge less the insulator's, and that for electrons is the insulator's conduction edge less the channel's. By our own rule, the glass's valence edge passes over one filled level for every 20 anions, which in oxides usually puts it 0.2 to 0.7 eV under the highest, and with nitrogen can put it further. Its conduction edge passes over up to as many empty levels that are spread over fewer than ten atoms.", "run_times": ["r²SCAN and HSE06 on the channel in our DFT code, 2 runs (3 to 12 atoms): 10 to 58 s each on 16 vCPUs (AMD EPYC).", "melt, quench and vibrations of the glass with PET-MAD, 6 runs (116 atoms): 1,861 to 2,797 s each on 4 vCPUs (AMD EPYC).", "r²SCAN relaxation of the glass in our DFT code, 6 runs (116 atoms): 190 to 754 s each on 16 vCPUs (AMD EPYC, Intel Xeon).", "levels of the glass in our DFT code, once with HSE06 and twice with dielectric-dependent PBE0, 6 runs (116 atoms): 586 to 992 s each on 16 vCPUs (AMD EPYC, Intel Xeon).", "melt and quench of the film with PET-MAD, 16 runs (128 atoms): 2,129 to 2,770 s each on 4 vCPUs (AMD EPYC).", "relaxation of the sheet on the film with PET-MAD and D3, 16 runs (164 atoms): 419 to 1,686 s each on 4 vCPUs (AMD EPYC).", "r²SCAN+rVV10 relaxation of the stack in our DFT code, 16 runs (164 atoms): 115 to 272 s each on 16 vCPUs (AMD EPYC)."]}